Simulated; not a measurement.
{"formula": "RbInSnBr6", "space_group": "P312", "property": "orbital make-up of the electronic states", "method": {"name": "r²SCAN+rVV10, with Löwdin's projections of the states", "program": "our DFT code", "known_error": "In our tests on 61 crystals, our DFT code and VASP agreed within 0.05 eV on a centre and 1 point on a share nine times in ten, but another choice of orbitals often changes a share by 10 to 60% of itself, and typically moves a centre by 0.1 eV, or by 0.3 for an early metal's d and 0.7 for a metal's p."}, "notes": ["Our DFT code projects the states on free atoms' orbitals, made orthogonal by Löwdin's method, and our own script averages over energy, so counts and shares are approximate.", "A shell's centre is the mean energy of the middle 80% of its filled states, over all its element's atoms, and its marks are the means around their 10% and 90% points. Its count includes its share of the bonds, so a formally empty shell has one too.", "Energies are from the valence-band top, and states are counted down to −17 eV. A shell may have gaps between its marks, so its centre is a mean and needn't be a level. Weight in a distant band can pull a mark far out, and the centre too.", "The shares of the highest filled and the lowest empty state are means over any states that are degenerate with them. Those within 0.3 eV can differ, since a flatter band nearby can outweigh that state.", "The rest of the states lies in shells that aren't named, such as most elements' outer s, or in no orbital, as between the atoms. Most metals' empty p shells aren't projected on, so their neighbours' counts and shares take in part of that weight.", "These states are calculated without spin–orbit coupling, which would split Br 4p, In 5p, Rb 4p and Sn 5p.", "The remaining notes are on the crystal's structure and ground state.", "The gap of a halide in r²SCAN+rVV10 is typically 25 to 35% too narrow, by our tests."], "values": {"filled_shells": {"Rb 4p": {"electrons_per_atom": 6.0, "centre_eV": -9.98, "lower_mark_eV": -10.0, "upper_mark_eV": -9.9}, "In 5s": {"electrons_per_atom": 0.9, "centre_eV": -6.38, "lower_mark_eV": -14.4, "upper_mark_eV": -5.4}, "In 5p": {"electrons_per_atom": 1.5, "centre_eV": null, "lower_mark_eV": null, "upper_mark_eV": -3.0}, "Sn 5s": {"electrons_per_atom": 2.0, "centre_eV": -4.68, "lower_mark_eV": -6.6, "upper_mark_eV": -0.1}, "Sn 5p": {"electrons_per_atom": 1.4, "centre_eV": null, "lower_mark_eV": null, "upper_mark_eV": -2.1}, "Br 4p": {"electrons_per_atom": 5.4, "centre_eV": -2.11, "lower_mark_eV": -4.0, "upper_mark_eV": -1.2}}, "shares_within_0.3_eV_of_the_valence_band_top_percent": {"Br 4p": 70, "Sn 5s": 28, "the rest": 2}, "shares_within_0.3_eV_of_the_conduction_band_bottom_percent": {"In 5s": 47, "Br 4p": 39, "the rest": 13}, "shares_of_the_highest_filled_state_percent": {"Br 4p": 70, "Sn 5s": 29, "the rest": 1}, "shares_of_the_lowest_empty_state_percent": {"In 5s": 43, "Br 4p": 35, "Sn 5s": 1, "the rest": 20}}, "structure": {"cell": {"a": 7.408, "c": 7.058}, "sites": [["Rb", "1a", 0, 0, 0], ["In", "1d", "1/3", "2/3", 0.5], ["Sn", "1f", "2/3", "1/3", 0.5], ["Br", "6l", 0.029, 0.3857, 0.2743]], "relaxed_in": "r²SCAN+rVV10", "starting_structure": "a calculated one from the Alexandria database"}, "ground_state": {"method": "r²SCAN+rVV10", "program": "our DFT code", "energy_above_hull_meV_per_atom": 53, "magnetic_order": "none"}, "notes_on_the_results": {"notes": ["Part of In 5p lies far down, among the s bands, which pull its lower mark down to −14.5 eV, and can pull its centre too, which comes out at −7.12 eV, so neither is given as a value.", "Part of Sn 5p lies far down, among the s bands, which pull its lower mark down to −13.5 eV, and can pull its centre too, which comes out at −3.92 eV, so neither is given as a value.", "The highest energy at which Rb 4p holds most of the states is −9.92 eV, and the next band begins 3.45 eV above that."]}, "run_times": {"this_property": ["Our DFT code, r²SCAN+rVV10 single point with density of states (9 atoms, 4×4×4 k-mesh, 648-point k-mesh for the density of states): 34 s on 16 vCPUs (Intel Xeon)."]}}